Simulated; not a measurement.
{"formula": "Ni3IrGe4", "space_group": "Pm", "property": "Mössbauer parameters", "of": {"nucleus": "193Ir"}, "method": {"name": "r²SCAN", "program": "dft", "known_error": "These runs use's own PAW data, which differ from the ground state's."}, "notes": ["Spin–orbit coupling is left out, which can move the gradients at and beside Ir. In our tests it moved some heavy elements' by next to nothing, and Bi's in Bi₂Se₃ by over half."], "values": {"sites": {"Ir": {"isomer_shift_mm_per_s": -0.29, "quadrupole_splitting_mm_per_s": 2.03, "Vzz_1e21_V_per_m2": 12.8, "asymmetry": 0.45, "Vzz_axis": "along b"}}}, "structure": {"cell": {"a": 5.359, "b": 3.478, "c": 5.978, "beta": 90.04}, "sites": [["Ni", "1a", 0, 0, 0], ["Ni", "1a", 0.4941, 0, 0.1056], ["Ni", "1b", 0.5046, 0.5, 0.4965], ["Ir", "1b", 0.0031, 0.5, 0.6108], ["Ge", "1a", 0.3173, 0, 0.724], ["Ge", "1a", 0.8056, 0, 0.3761], ["Ge", "1b", 0.1933, 0.5, 0.2166], ["Ge", "1b", 0.6899, 0.5, 0.898]], "relaxed_in": "r²SCAN", "starting_structure": "a calculated one from the Open Quantum Materials Database"}, "ground_state": {"method": "r²SCAN", "program": "dft", "energy_above_hull_meV_per_atom": 8, "magnetic_order": "none"}, "notes_on_the_results": {"notes": ["The parameters are for atoms at rest. Velocities are for the γ ray of 73 keV. The splitting has the sign of eQVzz, for the ground level's tabulated quadrupole moment Q of +751 mb (Stone, IAEA, INDC(NDS)-0833, 2021).", "By Löwdin's projections in the DFT code, Ir's d orbitals hold 8.11 electrons, and dxy + dx²−y² − (dxz + dyz)/2 − dz² is −0.10, with z along the axis of Vzz. These counts move charge from anions to cations, so they compare only between sites with like neighbours, and to about 0.03 electron. A positive imbalance makes Vzz more positive, but uneven p orbitals, which aren't counted, often outweigh it.", "The isomer shift is against Ir metal, from the density at the nucleus by a straight line that is fitted to the measured shifts of 7 sites. So few sites make the known error itself unsure, and five of them are complex ions, which we calculated in salts of our own choice."]}, "run_times": {"this_property": ["r²SCAN single point with electric field gradients (8 atoms, 3,520 k-points): 1.9 min on 16 vCPUs (Intel Xeon).", "r²SCAN single point with electric field gradients on a coarser k-mesh as a check (8 atoms, 1,620 k-points): 2.7 min on 4 vCPUs (Intel Xeon).", "r²SCAN single point (8 atoms, 792 k-points): 31 s on 16 vCPUs (AMD EPYC).", "Together these used 49 vCPU-minutes."]}}